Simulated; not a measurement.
{"formula": "Mg2RuGa6", "space_group": "P-3m1", "property": "Bader charges", "method": {"name": "r²SCAN, with Bader's analysis of the density", "program": "our DFT code", "known_error": "In our tests on over 100 crystals, our DFT code's and VASP's mean charges of an element differed by 0.01 e in the median, and by about 0.3 e at most, in perchlorates, where our DFT code's match a calculation with all the electrons."}, "notes": ["A Bader charge is not an oxidation state: in a salt it's usually smaller, and in an alloy it also counts how the atoms share the space.", "Our own script averages the atoms' charges, and gives any maximum of the density on a bond between two like atoms of a non-metal or metalloid to those atoms.", "Electrons between the atoms, as in an electride, count as an atom's unless the density has a maximum there."], "structure": {"cell": {"a": 5.308, "c": 6.305}, "sites": [["Mg", "2d", "1/3", "2/3", 0.0675], ["Ru", "1a", 0, 0, 0], ["Ga", "6i", 0.1679, 0.8321, 0.6736]], "relaxed_in": "r²SCAN", "starting_structure": "a calculated one from the Alexandria database"}, "values": {"mean_charges_e": {"Mg": 1.6, "Ru": -1.6, "Ga": -0.27}, "mean_basin_volumes_Å3": {"Mg": 6.7, "Ru": 26.4, "Ga": 19.0}}, "ground_state": {"method": "r²SCAN", "program": "our DFT code", "energy_above_hull_meV_per_atom": 85, "magnetic_order": "none"}, "run_times": {"this_property": ["Our DFT code, r²SCAN single point with Bader charges (9 atoms, 800 k-points): 47 s on 4 vCPUs (Intel Xeon)."]}}